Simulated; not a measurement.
{"material": "AlN with Mg on 2.08% of the cation sites and O on 2.08% of the anion sites, stress-free", "wanted": "its permittivity, stiffness and piezoelectric constants", "series": ["Wurtzites with 1 Mg on cation sites and 1 O on anion sites, in a cell of 48 formula units, stress-free: the host changes", "AlN with 1 X on cation sites and 1 O on anion sites, in a cell of 48 formula units, stress-free: the element X changes", "AlN with n Mg on cation sites and n O on anion sites, in a cell of 48 formula units, stress-free: the number n changes"], "method": "Plane-wave PAW DFT in our DFT code, at 0 K, in a neutral periodic cell of 48 formula units, Al47MgN47O, with a smooth cutoff centred at 570 eV (510 in HSE06). Structures were searched with the learned potential PET-MAD, and relaxed on the forces of r²SCAN+rVV10. The cations are in one fixed quasi-random arrangement. Vacancies and guest anions are on the lowest sites that a search of the stress-free phase found. The cell's a and c are relaxed, and it keeps its hexagonal shape. Values in r²SCAN, PBEsol, LDA and HSE06 are each relaxed again in that functional, on its own lattice. Gaps are between the last filled and the first empty level on four k-points that include Γ, after a search for lower electronic states. Optical permittivities and Born charges are by perturbation theory, on k-points that our DFT code refines. The ions' harmonic response, the stiffness and the Berry phases are by finite differences on the k-point (¼, ¼, ¼), and in HSE06 on those four points.", "definitions": "Permittivities are relative and at fixed strain, stiffnesses are at fixed field, and piezoelectric constants are the proper ones. All are those of one domain, with no part from moving walls, hopping defects or a change of phase. Axis 3 is c, from a cation to the anion that it bonds along c, and the tensors are averaged about it. d33f = e33/C33 and e31f = e31 − e33·C13/C33 are a clamped film's, kt² = e33²/(e33² + ε₀·ε33·C33), and the sound speed is the longitudinal one at open circuit. The effective polar frequency is that at which one vibration with all the Born charges' strength would give the ions' part of the permittivity. The shifts are means along axis 3, for a field or a strain along it, and linearity is tested only there. Coordinations are Hoppe's effective ones.", "known_errors": ["Mean errors of r²SCAN+rVV10 against measurements at room temperature, with marks that were set beforehand: undoped wurtzites' stiffness, 5% on 15 values (mark 10%); undoped wurtzites' piezoelectric constants, 17% on 6 values (mark 20%); undoped wurtzites' static permittivity, 8% on 5 values (mark 15%); AlScN's stiffness, 5% on 14 values (mark 10%) and 8% on 6 changes with doping (mark 50%); AlScN's piezoelectric constants e, 10% on 11 values (mark 20%) and 22% on 2 changes with doping (mark 50%); AlScN's piezoelectric constants d, 13% on 7 values (mark 30%); d33 in wurtzite alloys other than AlScN, 57% on 4 values (mark 30%), which misses; their gain in d33, 37% on 6 changes with doping (mark 50%); AlN alloys' coupling, 36% on 7 values (mark 30%) and 65% on 2 changes with doping (mark 50%), which misses; AlN alloys' sound speed, 6% on 5 values (mark 7%) and 20% on 3 changes with doping (mark 50%); AlN alloys' static permittivity, 19% on 8 values (mark 20%); wurtzites' optical permittivity, 12% on 11 values (mark 10%) and 37% on 5 changes with doping (mark 50%), which misses.", "For AlN and its alloys alone, the sizes were off by these amounts: static permittivity −35 to +15% (9 values); constants e −13 to +24% (14 values); constants d −22 to +28% (9 values); coupling −4 to +94% (7 values); stiffness −16 to +14% (19 values); optical permittivity −6 to −3% (3 values).", "Most alloys' measured values are films' or resonators', and laboratories differ by up to about half, so that error may not all be the method's. Strained films, GaN's piezoelectric constants and hosts other than AlN, GaN and ZnO weren't checked against measurements.", "Against denser k-meshes, in three alloys, the semilocal permittivities, stiffnesses and e33 moved by 0.2% at most, and the shears' e by under 2%.", "In 8 polar cells VASP, along our DFT code's patterns of shifts, differed on average by 12.6% in the ions' part of ε33, 1.2% in e33 and 0.3% in C33.", "In 12 nitride alloys, the standard deviation between two or three quasi-random arrangements was 0 to 8% in e33, 1 to 12% in d33f and 0 to 5% in ε33."], "phases": {"wurtzite": {"static_permittivity_33": {"r²SCAN+rVV10": 9.17, "r²SCAN": 9.2, "PBEsol": 9.83, "LDA": 9.56, "HSE06": 9.18}, "static_permittivity_11": {"r²SCAN+rVV10": 7.73, "r²SCAN": 7.75, "PBEsol": 8.23, "LDA": 8.03, "HSE06": 7.7}, "optical_permittivity_33": {"r²SCAN+rVV10": 4.35, "r²SCAN": 4.34, "PBEsol": 4.74, "LDA": 4.64, "HSE06": 4.28}, "optical_permittivity_11": {"r²SCAN+rVV10": 4.16, "r²SCAN": 4.15, "PBEsol": 4.51, "LDA": 4.42, "HSE06": 4.1}, "e33_C_per_m2": {"r²SCAN+rVV10": 1.53, "r²SCAN": 1.48, "PBEsol": 1.61, "LDA": 1.67, "HSE06": 1.55}, "e31_C_per_m2": {"r²SCAN+rVV10": -0.61, "r²SCAN": -0.58, "PBEsol": -0.64, "LDA": -0.67, "HSE06": -0.61}, "e15_C_per_m2": {"r²SCAN+rVV10": -0.32, "r²SCAN": -0.3, "PBEsol": -0.35, "LDA": -0.37, "HSE06": -0.33}, "d33_pm_per_V": {"r²SCAN+rVV10": 5.3, "r²SCAN": 5.1, "PBEsol": 6.3, "LDA": 6.2, "HSE06": 5.5}, "d31_pm_per_V": {"r²SCAN+rVV10": -2.2, "r²SCAN": -2.1, "PBEsol": -2.6, "LDA": -2.6, "HSE06": -2.2}, "d15_pm_per_V": {"r²SCAN+rVV10": -2.7, "r²SCAN": -2.5, "PBEsol": -3.2, "LDA": -3.2, "HSE06": -2.7}, "d33f_pm_per_V": {"r²SCAN+rVV10": 4.09, "r²SCAN": 3.97, "PBEsol": 4.67, "LDA": 4.62, "HSE06": 4.18}, "e31f_C_per_m2": {"r²SCAN+rVV10": -1.05, "r²SCAN": -1.0, "PBEsol": -1.14, "LDA": -1.19, "HSE06": -1.07}, "thickness_coupling_kt2_percent": {"r²SCAN+rVV10": 7.2, "r²SCAN": 6.7, "PBEsol": 7.9, "LDA": 8.3, "HSE06": 7.4}, "C33_GPa": {"r²SCAN+rVV10": 375, "r²SCAN": 374, "PBEsol": 344, "LDA": 361, "HSE06": 371}, "C11_GPa": {"r²SCAN+rVV10": 401, "r²SCAN": 400, "PBEsol": 371, "LDA": 389, "HSE06": 400}, "C12_GPa": {"r²SCAN+rVV10": 140, "r²SCAN": 137, "PBEsol": 135, "LDA": 143, "HSE06": 140}, "C13_GPa": {"r²SCAN+rVV10": 108, "r²SCAN": 105, "PBEsol": 107, "LDA": 113, "HSE06": 110}, "C44_GPa": {"r²SCAN+rVV10": 120, "r²SCAN": 121, "PBEsol": 109, "LDA": 114, "HSE06": 121}, "sound_speed_along_c_km_per_s": {"r²SCAN+rVV10": 11.11, "r²SCAN": 11.1, "PBEsol": 10.74, "LDA": 10.88, "HSE06": 11.07}, "gap_eV": {"r²SCAN+rVV10": 4.71, "r²SCAN": 4.72, "PBEsol": 3.94, "LDA": 4.23, "HSE06": 5.45}, "lattice_constants_A": {"r²SCAN+rVV10": [3.108, 4.974], "r²SCAN": [3.111, 4.981], "PBEsol": [3.117, 4.985], "LDA": [3.092, 4.946], "HSE06": [3.109, 4.97]}, "what_explains_them_in_r²SCAN+rVV10": {"c_over_a": 1.601, "mean_u": 0.382, "least_and_most_buckling_of_a_column_A": [0.51, 0.61], "volume_per_cation_site_A3": 20.8, "density_g_per_cm3": 3.271, "by_element": {"Al": {"coordination": 4.0, "bond_A": 1.888, "bader_charge_e": 2.5, "born_charge_11_33_e": [2.53, 2.68], "shift_against_N_pm_per_MV_per_cm": 0.21, "shift_against_N_pm_per_percent_of_strain": 0.94}, "Mg": {"coordination": 4.0, "bond_A": 2.02, "bader_charge_e": 1.7, "born_charge_11_33_e": [1.87, 2.05], "shift_against_N_pm_per_MV_per_cm": 0.23, "shift_against_N_pm_per_percent_of_strain": 1.77}, "N": {"coordination": 4.0, "bond_A": 1.889, "bader_charge_e": -2.5, "born_charge_11_33_e": [-2.52, -2.67]}, "O": {"coordination": 3.8, "bond_A": 1.922, "bader_charge_e": -1.79, "born_charge_11_33_e": [-2.2, -2.49], "shift_against_N_pm_per_MV_per_cm": -0.02, "shift_against_N_pm_per_percent_of_strain": 0.25}}, "vacancies'_and_guest_anions'_sites": [{"what": "O", "bonded_sites": ["Al", "Al", "Al", "Mg"], "nearest_dopant_A": 1.9}], "effective_polar_frequency_11_33_per_cm": [675, 616], "ions'_part_of_the_permittivity_33": {"linear": 4.82, "between fields of ±1 MV/cm": 4.82}, "with_the_ions_clamped": {"e33_C_per_m2": -0.42, "C33_GPa": 467}, "ions'_part_of_e33_C_per_m2": {"linear": 1.95, "between strains of ±0.5%": 1.95}}}}, "changes": {"from": "AlN, stress-free", "the wurtzite phase's static permittivity along c": {"r²SCAN+rVV10": 0.02, "r²SCAN": 0.03, "PBEsol": 0.04, "LDA": 0.03, "HSE06": 0.03, "methods_agree_on_the_sign": "too close to tell"}, "the wurtzite phase's e33, in C/m²": {"r²SCAN+rVV10": 0.02, "r²SCAN": 0.02, "PBEsol": 0.02, "LDA": 0.03, "HSE06": 0.02, "methods_agree_on_the_sign": "yes"}, "the wurtzite phase's d33 with its plane clamped, in pm/V": {"r²SCAN+rVV10": 0.17, "r²SCAN": 0.16, "PBEsol": 0.19, "LDA": 0.19, "HSE06": 0.16, "methods_agree_on_the_sign": "yes"}, "the wurtzite phase's thickness coupling kt², in %": {"r²SCAN+rVV10": 0.4, "r²SCAN": 0.3, "PBEsol": 0.3, "LDA": 0.4, "HSE06": 0.3, "methods_agree_on_the_sign": "yes"}, "the wurtzite phase's C33, in GPa": {"r²SCAN+rVV10": -9, "r²SCAN": -10, "PBEsol": -10, "LDA": -10, "HSE06": -10, "methods_agree_on_the_sign": "yes"}}, "r²SCAN+rVV10_structure_of_the_wurtzite_phase": {"cell_A": [[9.323, 0.0, 0.0], [0.0, 10.765, 0.0], [0.0, 0.0, 9.948]], "fractional_positions": {"Al": "0.9991 0.0003 0.0008; 0.1666 0.2505 0.9998; 0.0004 0.1675 0.2498; 0.1664 0.4170 0.2502; 0.9956 0.0012 0.5009; 0.1682 0.2524 0.5000; 0.0009 0.1668 0.7497; 0.1668 0.4171 0.7499; 0.9999 0.4998 0.9998; 0.1665 0.7490 0.0009; 0.9987 0.6660 0.2499; 0.1654 0.9160 0.2432; 0.9990 0.5000 0.5004; 0.1650 0.7455 0.5007; 0.9995 0.6670 0.7502; 0.1679 0.9173 0.7545; 0.3341 0.0004 0.0000; 0.5005 0.2505 0.9998; 0.3334 0.1692 0.2506; 0.5004 0.4167 0.2501; 0.4990 0.2513 0.4993; 0.3334 0.1660 0.7511; 0.5000 0.4167 0.7497; 0.3334 0.4999 0.9999; 0.5004 0.7496 0.9998; 0.3343 0.6663 0.2499; 0.5022 0.9154 0.2505; 0.3336 0.5004 0.4997; 0.5026 0.7498 0.5001; 0.3338 0.6672 0.7497; 0.4992 0.9170 0.7512; 0.6670 0.0004 0.9998; 0.8333 0.2498 0.9998; 0.6665 0.1667 0.2501; 0.8332 0.4163 0.2497; 0.6663 0.9989 0.4996; 0.8334 0.2494 0.4999; 0.6664 0.1666 0.7493; 0.8335 0.4163 0.7501; 0.6668 0.4998 0.9998; 0.8331 0.7501 0.9999; 0.6665 0.6661 0.2501; 0.8322 0.9166 0.2502; 0.6676 0.4993 0.5003; 0.8322 0.7498 0.5003; 0.6667 0.6663 0.7501; 0.8332 0.9166 0.7499", "Mg": "0.3360 0.0014 0.4987", "N": "0.9996 0.0002 0.1924; 0.1655 0.2509 0.1898; 0.0018 0.1655 0.4410; 0.1653 0.4193 0.4409; 0.0018 0.9990 0.6897; 0.1667 0.2507 0.6914; 0.0000 0.1662 0.9406; 0.1666 0.4172 0.9407; 0.9996 0.5002 0.1906; 0.1663 0.7493 0.1926; 0.9989 0.6669 0.4408; 0.9998 0.5006 0.6911; 0.1662 0.7516 0.6896; 0.0000 0.6667 0.9410; 0.1654 0.9159 0.9453; 0.3327 0.9997 0.1943; 0.5011 0.2506 0.1899; 0.3324 0.1779 0.4368; 0.5010 0.4187 0.4408; 0.3321 0.9993 0.7024; 0.4999 0.2502 0.6910; 0.3334 0.1677 0.9430; 0.5000 0.4172 0.9405; 0.3333 0.5000 0.1910; 0.5001 0.7487 0.1898; 0.3327 0.6686 0.4409; 0.5106 0.9102 0.4368; 0.3332 0.5007 0.6905; 0.5005 0.7497 0.6914; 0.3327 0.6668 0.9406; 0.5010 0.9162 0.9430; 0.6675 0.0006 0.1899; 0.8336 0.2498 0.1909; 0.6669 0.1665 0.4411; 0.8339 0.4157 0.4407; 0.6670 0.9998 0.6911; 0.8340 0.2496 0.6906; 0.6669 0.1668 0.9403; 0.8336 0.4163 0.9408; 0.6671 0.4998 0.1905; 0.8331 0.7502 0.1909; 0.6682 0.6646 0.4409; 0.8352 0.9163 0.4410; 0.6672 0.4997 0.6911; 0.8333 0.7501 0.6910; 0.6671 0.6664 0.9407; 0.8338 0.9168 0.9407", "O": "0.1535 0.9097 0.4348"}}, "run_times": ["one phase's search with PET-MAD, and its r²SCAN+rVV10 relaxations in our DFT code, 2 runs (96 atoms): 319 to 413 s each on 8 vCPUs (AMD EPYC, Intel Xeon).", "r²SCAN+rVV10 relaxations and responses to fields and strains, for 1 phase, in our DFT code (96 atoms): 798 s on 16 vCPUs (AMD EPYC).", "the phases relaxed again in r²SCAN, in our DFT code, with steps from PET-MAD (96 atoms): 30 s on 8 vCPUs (AMD EPYC).", "r²SCAN relaxations and responses to fields and strains, for 1 phase, in our DFT code (96 atoms): 1,629 s on 16 vCPUs (Intel Xeon).", "the phases relaxed again in PBEsol, in our DFT code, with steps from PET-MAD (96 atoms): 37 s on 8 vCPUs (AMD EPYC).", "PBEsol relaxations and responses to fields and strains, for 1 phase, in our DFT code (96 atoms): 294 s on 16 vCPUs (AMD EPYC).", "the phases relaxed again in LDA, in our DFT code, with steps from PET-MAD (96 atoms): 17 s on 8 vCPUs (AMD EPYC).", "LDA relaxations and responses to fields and strains, for 1 phase, in our DFT code (96 atoms): 296 s on 16 vCPUs (AMD EPYC).", "HSE06 relaxations and responses to fields and strains, for 1 phase, in our DFT code (96 atoms): 9,025 s on 16 vCPUs (Intel Xeon)."]}